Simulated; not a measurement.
{"material": "amorphous Hf₆₄Lu₃₆ oxynitride with 50% N", "nominal_atomic_percent": {"Hf": 26.06, "Lu": 14.66, "N": 29.64, "O": 29.64}, "how_its_cells_were_made": "The learned potential PET-MAD-S 1.6 cooled 6 melts of about 100 atoms (starting temperature 4400 to 4500 K) at 98 to 290 K/ps, with its pressure corrected to DFT's, to 45% of their starting temperature, and then to 300 K in a few ps. VASP, in r²SCAN+rVV10 without spin, then relaxed each glass's atoms and volume at 0 K. Springs kept the hot anions from pairing. So fast a quench leaves more disorder than a real glass has, and the composition may really crystallise or unmix.", "cell": "Number 5 of 6. One cell's values scatter about the glass's.", "atoms_in_the_cell": {"Hf": 25, "Lu": 15, "N": 29, "O": 29}, "structure": {"method": "A learned potential's quench, last relaxed in r²SCAN+rVV10 by our DFT code.", "cubic_cell_side_angstrom": 10.988, "positions_angstrom": {"Hf": [[6.92, 5.88, 7.84], [2.62, 4.75, 6.92], [7.57, 10.71, 0.78], [7.28, 9.11, 6.69], [4.15, 6.97, 4.97], [2.46, 3.2, 2.62], [10.83, 3.41, 8.5], [9.52, 8.32, 1.51], [7.84, 3.42, 9.58], [8.12, 2.69, 3.03], [4.93, 8.43, 9.53], [5.91, 0.25, 9.3], [1.8, 6.25, 2.23], [9.38, 0.68, 9.23], [10.24, 7.64, 4.35], [5.33, 0.74, 3.6], [5.3, 4.01, 1.64], [0.15, 0.34, 0.99], [10.93, 1.27, 3.92], [10.95, 3.27, 0.73], [10.41, 10.29, 6.46], [4.81, 3.06, 8.7], [7.9, 5.69, 1.25], [10.48, 6.01, 10.35], [0.03, 4.48, 4.39]], "Lu": [[8.15, 10.07, 3.79], [9.34, 8.63, 9.23], [2.31, 1.63, 6.06], [7.42, 6.37, 4.26], [10.17, 6.36, 7.22], [5.53, 3.94, 5.58], [1.96, 8.58, 7.15], [3.54, 0.71, 0.93], [5.3, 8.33, 1.81], [7.65, 1.42, 6.47], [1.73, 8.38, 10.52], [4.59, 10.54, 6.5], [1.83, 0.76, 9.16], [2.64, 9.82, 3.75], [4.26, 5.64, 10.52]], "N": [[4.46, 2.3, 2.45], [5.68, 3.71, 10.56], [9.52, 10.09, 10.99], [10.89, 8.38, 6.21], [8.91, 4.09, 0.43], [7.53, 1.22, 10.1], [1.78, 2.07, 1.13], [6.5, 10.53, 5.28], [9.0, 6.65, 2.65], [5.81, 9.87, 10.85], [7.55, 9.07, 1.93], [0.62, 4.37, 10.13], [9.12, 2.29, 8.03], [9.88, 1.58, 2.07], [8.55, 10.36, 7.63], [4.37, 10.32, 2.5], [0.68, 4.43, 2.4], [9.13, 5.01, 8.71], [6.53, 3.79, 7.8], [6.0, 6.07, 6.01], [0.52, 7.2, 0.93], [1.31, 2.79, 4.46], [5.66, 6.63, 9.16], [0.18, 7.44, 9.02], [3.41, 4.9, 1.68], [7.01, 4.42, 2.85], [10.23, 9.29, 3.16], [5.76, 9.52, 8.02], [10.9, 1.66, 10.19]], "O": [[5.66, 1.29, 7.55], [0.93, 0.08, 5.36], [9.56, 3.09, 4.31], [7.2, 0.85, 2.5], [5.65, 7.45, 3.73], [0.14, 10.47, 8.34], [1.87, 10.46, 0.01], [3.9, 3.1, 6.69], [3.5, 8.87, 5.59], [9.46, 5.8, 5.25], [5.93, 6.18, 1.05], [2.83, 6.68, 6.76], [3.75, 0.66, 4.84], [3.06, 8.68, 8.9], [2.69, 10.92, 7.4], [4.11, 1.24, 9.77], [6.79, 2.36, 4.69], [0.85, 6.4, 4.1], [3.47, 4.59, 8.76], [9.31, 0.54, 5.08], [8.74, 7.15, 10.82], [3.03, 7.66, 3.23], [8.25, 7.5, 7.69], [3.69, 7.67, 0.22], [1.55, 2.5, 7.87], [8.27, 8.3, 5.01], [0.57, 4.69, 6.76], [1.24, 0.12, 2.75], [3.6, 4.98, 4.98]]}}, "density": {"method": "The volume that VASP's r²SCAN+rVV10 gave after the learned potential's quench.", "known_error": "It was 4% from the measured density (root mean square) in 45 oxide glasses and dense films.", "g_per_cm3": 9.96}, "thermal_conductivity": {"method": "Calculated by the harmonic theory of Allen and Feldman, in r²SCAN+rVV10 without spin, by our plane-wave PAW DFT code. That relaxed the cell's atoms again at its volume, to 0.003 eV/Å, and found its force constants by perturbation theory, at 500 eV and Γ. They were interpolated to 4×4×4 wavevectors, with the long-ranged forces of the Born charges. A mode's diffusivity sums its couplings to the others by the heat flux, and we gave that sum's delta function a Gaussian's standard deviation of 1.1 meV, which is four spacings of the lower half of the modes. The modes have Bose–Einstein statistics, and the structure is frozen at every temperature. Anharmonicity, the long free paths of sound waves, any electrons' heat and a film's interfaces are left out.", "known_error": "It usually reads low, and it failed its check on films. For about 55 bulk oxide glasses at room temperature, it gave a median 0.8 of the measured value, and 0.65 to 1.1 for eight in ten. About a quarter of those were measured as diffusivities, which we multiplied by our own heat capacities. For 19 oxide and nitride films the median was 0.8 too, but that range was 0.5 to 1.6, and it predicted the changes between one laboratory's films no better than assuming none. In–Zn and In–Ga–Zn oxides read 0.45 to 0.75, and no oxide of Hf or Zr could be checked. Other temperatures are nearly unchecked, and the cold values can be much lower still, as Si₃N₄'s was at 100 K.", "cautions": ["Some of these results are doubtful; see the notes after them."], "at_300_k_w_per_m_k": 0.754, "along_x_y_and_z_at_300_k_w_per_m_k": [0.685, 0.781, 0.797], "by_temperature_w_per_m_k": {"100 K": 0.402, "150 K": 0.531, "200 K": 0.63, "250 K": 0.703, "300 K": 0.754, "400 K": 0.818, "500 K": 0.854, "600 K": 0.875}, "notes_on_the_results": {"cautions": ["In this cell, the Bragg reflections are near or over our limit for a glass, so there may be some crystalline order."]}}, "dielectric_response": {"method": "Perturbation theory in r²SCAN+rVV10 by our DFT code, on a shifted 2×2×2 mesh, with the ions' part from the harmonic modes at Γ. One soft mode can dominate that part in a cell.", "known_error": "These weren't themselves checked against measurements. In 356 oxide cells both constants were a median 2% above those of a method in VASP, whose static constant erred by about 25% against measured oxides. That one was 1.6 to 1.8 times too high for five of nine films with much La or Zr, and only 0.4 to 0.6 of the four highest measured constants, those of Nb₂O₅, SrTa₂O₆, LaLuO₃ and a bismuth borate.", "electronic_dielectric_constant": 5.79, "static_dielectric_constant": 24.6, "mean_born_charges_e": {"Hf": 4.57, "Lu": 3.82, "N": -3.23, "O": -2.69}}, "notes_on_the_results": {"remarks": ["1 of the 6 melts showed Bragg peaks at first, and ended amorphous only when cooled again, faster."]}, "run_times": ["r²SCAN+rVV10 relaxation, perturbation theory with a field and Allen–Feldman sums in our DFT code (98 atoms): 1,121 s on 16 vCPUs (AMD EPYC)."]}